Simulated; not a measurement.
{"formula": "Mg2Ge3O8", "space_group": "C2/m", "property": "Raman spectrum", "method": {"name": "harmonic modes at Γ, from force constants, Born charges and Raman tensors by perturbation theory in r²SCAN, with Placzek's formula for a powder's areas at 532 nm and 300 K, off resonance", "program": "The DFT code, with our own scripts for the modes, their symmetries and their areas", "known_error": "In our tests on 40 insulators, half of 110 measured Raman lines were met within 1.4%, and nine in ten within 7%; the line of largest area was the one that is measured strongest in 8 of 10 crystals (whose spectra we took from memory), and no efficiency was set against a measured one."}, "notes": ["Strongest means of largest area. Widths aren't calculated, and a narrow line may stand taller.", "Only a few kinds of bond are examined in naming a mode's motion, so it may also stretch others.", "The remaining notes are on the crystal's structure and ground state.", "The gap in r²SCAN is typically 20 to 30% too narrow, by our tests."], "structure": {"cell": {"a": 9.912, "b": 5.691, "c": 4.882, "beta": 102.67}, "sites": [["Mg", "4i", 0.2874, 0, 0.8953], ["Ge", "2a", 0, 0, 0], ["Ge", "4h", 0, 0.2603, 0.5], ["O", "4i", 0.0999, 0, 0.3728], ["O", "4i", 0.3946, 0, 0.5992], ["O", "8j", 0.1135, 0.2262, 0.8697]], "relaxed_in": "r²SCAN", "starting_structure": "a calculated one from the Alexandria database"}, "values": {"lines_allowed_by_symmetry": 18, "strongest_line_cm-1": 699, "strongest_line_percent_of_area": 47, "strongest_line_efficiency_1e-9_per_cm_per_sr": 69, "total_efficiency_1e-9_per_cm_per_sr": 150, "lines": [{"frequency_cm-1": 176, "symmetry": "Bg", "area_percent_of_strongest": 1, "kinetic_energy_and_motion": "Ge 87%"}, {"frequency_cm-1": 231, "symmetry": "Ag", "area_percent_of_strongest": 9, "kinetic_energy_and_motion": "Mg 76%, O 24%"}, {"frequency_cm-1": 234, "symmetry": "Bg", "area_percent_of_strongest": "<1", "kinetic_energy_and_motion": "Ge 83%"}, {"frequency_cm-1": 300, "symmetry": "Ag", "area_percent_of_strongest": 7, "kinetic_energy_and_motion": "O 50%, Mg 45%"}, {"frequency_cm-1": 326, "symmetry": "Bg", "area_percent_of_strongest": 1, "kinetic_energy_and_motion": "O 88%; stretches Mg–O"}, {"frequency_cm-1": 333, "symmetry": "Ag", "area_percent_of_strongest": 3, "kinetic_energy_and_motion": "Mg 47%, O 35%, Ge 18%"}, {"frequency_cm-1": 388, "symmetry": "Bg", "area_percent_of_strongest": "<1", "kinetic_energy_and_motion": "Mg 75%; stretches Mg–O"}, {"frequency_cm-1": 391, "symmetry": "Bg", "area_percent_of_strongest": 2, "kinetic_energy_and_motion": "O 88%; stretches Ge–O"}, {"frequency_cm-1": 403, "symmetry": "Ag", "area_percent_of_strongest": 2, "kinetic_energy_and_motion": "Ge 41%, O 39%, Mg 20%"}, {"frequency_cm-1": 448, "symmetry": "Bg", "area_percent_of_strongest": 3, "kinetic_energy_and_motion": "O 98%; stretches Ge–O"}, {"frequency_cm-1": 449, "symmetry": "Ag", "area_percent_of_strongest": 5, "kinetic_energy_and_motion": "O 71%, Ge 20%"}, {"frequency_cm-1": 519, "symmetry": "Ag", "area_percent_of_strongest": 12, "kinetic_energy_and_motion": "O 99%; stretches Ge–O"}, {"frequency_cm-1": 553, "symmetry": "Bg", "area_percent_of_strongest": 2, "kinetic_energy_and_motion": "O 94%; stretches Ge–O"}, {"frequency_cm-1": 572, "symmetry": "Ag", "area_percent_of_strongest": 17, "kinetic_energy_and_motion": "O 89%"}, {"frequency_cm-1": 643, "symmetry": "Ag", "area_percent_of_strongest": 1, "kinetic_energy_and_motion": "O 99%; stretches Ge–O"}, {"frequency_cm-1": 653, "symmetry": "Bg", "area_percent_of_strongest": "<1", "kinetic_energy_and_motion": "O 97%; stretches Ge–O"}, {"frequency_cm-1": 699, "symmetry": "Ag", "area_percent_of_strongest": 100, "kinetic_energy_and_motion": "O 99%; stretches Ge–O and Mg–O"}, {"frequency_cm-1": 770, "symmetry": "Ag", "area_percent_of_strongest": 47, "kinetic_energy_and_motion": "O 96%; stretches Ge–O and Mg–O"}], "optical_modes_by_where_symmetry_allows_them": {"Raman": "10Ag + 8Bg", "infrared": "7Au + 11Bu"}, "mean_electronic_permittivity": 3.28}, "ground_state": {"method": "r²SCAN", "program": "dft", "energy_above_hull_meV_per_atom": 37, "magnetic_order": "none"}, "notes_on_the_results": {"notes": ["In the vibration at 699 cm⁻¹, with the largest move of an atom taken as 0.1 Å, the first-order changes of length include 0.00 to +0.08 Å for Ge–O (1.85 to 1.96 Å long, and changing most at 1.91) and −0.10 to +0.02 Å for Mg–O (1.97 to 2.13 Å long, and changing most at 2.05).", "For the three strongest lines, the sites with at least 15% of the kinetic energy are: O3 (80%) and O1 (18%) in the Ag line at 699 cm⁻¹; O2 (92%) in the Ag line at 770 cm⁻¹; O3 (59%) and O1 (28%) in the Ag line at 572 cm⁻¹. An element's sites are numbered in the structure's order.", "A separate calculation of its harmonic spectrum, by frozen waves, found no imaginary mode at its own wavevectors."]}, "run_times": {"this_property": ["r²SCAN DFPT Γ-point phonons, permittivity and Born charges with their ground state (13 atoms, 64 k-points, further k-points of its own for the field's response): 82 s on 4 vCPUs (Intel Xeon Platinum 8259CL).", "r²SCAN DFPT Raman tensors and χ⁽²⁾ with their ground state (13 atoms, 36 k-points, 80-point k-mesh for the density and further k-points of its own for the field's response): 72 s on 16 vCPUs (AMD EPYC).", "Together these used 25 vCPU-minutes."]}}